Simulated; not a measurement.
{"formula": "Sc3HfZr4", "space_group": "Pmn2_1", "property": "relaxed structure and formation energy", "method": {"name": "r²SCAN", "program": "dft", "known_error": "On alloys and other crystals with few anions or none in our tests, it missed measured formation enthalpies by 0.05 eV per atom and volumes by 1.5% on average. Its competing phases and elements may have used any of our builds. Put on one zero, their energies agreed within 0.13 meV per atom in nine of ten, but about one magnetic run in fifty ended in another state."}, "notes": ["A learned potential took the relaxation's first steps, and DFT finished it. No distortion of lower symmetry was looked for, except any that an order of spins or orbitals brings, so the crystal may be unstable against one.", "In our tests the cohesive energies of 22 transition metals missed by 0.4 eV per atom on average, and a compound carries its elements' errors in proportion.", "The states at the Fermi level are averaged over about 0.1 eV.", "A label such as Sc1 counts that element's sites, in the structure's order.", "The formation energy is relative to hcp Sc (ferromagnetic in r²SCAN, unlike the real metal; the moments lower that metal by about 40 meV per Sc atom), hcp Hf and ω-Zr (lower in r²SCAN than its usual form).", "Our list of phases has no other structure of this formula, so none was compared."], "values": {"formation_energy_eV_per_atom": 0.007, "energy_above_hull_meV_per_atom": 33, "cohesive_energy_eV_per_atom": 5.14, "band_gap_eV": 0.0, "states_at_fermi_level_per_eV_per_atom": 1.07, "unenhanced_sommerfeld_coefficient_mJ_per_K2_per_mol_of_atoms": 2.53, "density_g_per_cm3": 5.96, "volume_Å3_per_atom": 23.63, "magnetic_order": "none", "formation_energy_with_spin_orbit_eV_per_atom": 0.006, "band_gap_with_spin_orbit_eV": 0.0, "states_at_fermi_level_with_spin_orbit_per_eV_per_atom": 1.07, "dimensions_of_bonding": 3, "is_polar": true, "nearest_neighbours_Å": {"Hf–Zr": 3.15, "Zr–Zr": 3.15, "Sc–Zr": 3.16, "Sc–Sc": 3.17}, "neighbours": {"Sc1": "4 Sc (2 at 3.17 and 2 at 3.20 Å), 6 Zr at 3.18 to 3.30 Å and 2 Hf at 3.28 and 3.31 Å [anticuboctahedron]", "Sc2": "6 Zr at 3.16 to 3.32 Å, 4 Sc (1 at 3.17, 1 at 3.20 and 2 at 3.27 Å) and 2 Hf at 3.19 and 3.21 Å [anticuboctahedron]", "Hf": "6 Zr at 3.15 to 3.38 Å and 6 Sc at 3.19 to 3.31 Å [anticuboctahedron]", "Zr1": "6 Zr at 3.15 to 3.28 Å, 4 Sc (2 at 3.16, 1 at 3.24 and 1 at 3.30 Å) and 2 Hf at 3.20 and 3.38 Å [anticuboctahedron]", "Zr2": "6 Zr at 3.15 to 3.28 Å, 4 Sc (2 at 3.19, 1 at 3.28 and 1 at 3.29 Å) and 2 Hf at 3.19 and 3.27 Å [anticuboctahedron]", "Zr3": "6 Zr (2 at 3.15, 2 at 3.17 and 2 at 3.23 Å), 1 Hf at 3.15 Å and 5 Sc at 3.18 to 3.32 Å [anticuboctahedron]"}, "lowest_mixture_of_other_formulas": [{"formula": "ScHfZr4", "space_group": "Immm", "share_of_atoms": 0.75, "formation_energy_eV_per_atom": -0.035, "structure_is_from": "OQMD"}, {"formula": "Sc", "share_of_atoms": 0.25}], "energy_above_that_mixture_meV_per_atom": 33}, "structure": {"cell": {"a": 10.202, "b": 6.576, "c": 5.635}, "sites": [["Sc", "2a", 0, 0.1246, 0], ["Sc", "4b", 0.2488, 0.1263, 0.3452], ["Hf", "2a", 0, 0.8646, 0.5037], ["Zr", "2a", 0, 0.378, 0.5062], ["Zr", "2a", 0, 0.624, 0.0122], ["Zr", "4b", 0.2501, 0.6207, 0.3402]], "relaxed_in": "r²SCAN", "before_relaxation": {"source": "a calculated one from the Alexandria database", "space_group": "Pmn2_1", "cell": {"a": 10.222, "b": 6.544, "c": 5.609}, "sites": [["Sc", "2a", 0, 0.1241, 0], ["Sc", "4b", 0.2491, 0.1257, 0.3441], ["Hf", "2a", 0, 0.8663, 0.5027], ["Zr", "2a", 0, 0.3766, 0.5054], ["Zr", "2a", 0, 0.6242, 0.0091], ["Zr", "4b", 0.2496, 0.6217, 0.3407]]}}, "notes_on_the_results": {"notes": ["The values with spin–orbit coupling rest on a further run, with no atom moved. All the others leave it out. The coupling's change in the states at the Fermi level is only rough, above all near a band's edge, since its tetrahedra aren't corrected for the bands' curvature.", "The hull is built from a list of measured and predicted phases of these elements, in the same method. Most of those were relaxed by a learned potential and then loosely by DFT, which in a few left the potential's cell as it was. Where a further search of such a phase's structure and magnetic order ended lower and lowers the hull, that result counts.", "No lower state came from starting with parallel or opposed spins."]}, "run_times": {"relaxation_and_ground_state": ["The learned potential PET-MAD, first guess at the structure, which DFT may not use (16 atoms): 13 s on 4 vCPUs (AMD EPYC).", "r²SCAN single point, 3 runs (16 atoms): from 23 s (90 k-points, light settings) to 51 s (24 k-points, spin-polarised) on 4 vCPUs (AMD EPYC), summing to 99 s.", "r²SCAN single point, 18 runs: from 17 s to 61 s (both of those: 16 atoms, 90 k-points, spin-polarised, light settings) on 16 vCPUs (AMD EPYC), summing to 9.3 min.", "r²SCAN relaxation (16 atoms, 108 k-points, 5 steps): 25 s on 16 vCPUs (AMD EPYC).", "r²SCAN single point with band energies (16 atoms, 120 k-points, bands at 135 k-points): 97 s on 16 vCPUs (Intel Xeon).", "r²SCAN single point with density of states (16 atoms, 75 k-points, 600-point k-mesh for the density of states): 58 s on 16 vCPUs (Intel Xeon).", "r²SCAN+SOC single point with density of states (16 atoms, 75 k-points, 600-point k-mesh for the density of states): 2.0 min on 16 vCPUs (AMD EPYC).", "Together these used 3.9 vCPU-hours."]}}